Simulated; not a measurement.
{"series": "On fluorinated wurtzite ZnO(10-10), with 11.9 F per nm², one Zn atom takes one CF₃COO after another", "what_changes": "their number", "about": "These values are gathered from the members' own records, and the series may have further members that aren't given here. A pair of members is compared in the methods that have both. The methods disagree on it if two put it in opposite orders, each by more than any stated margin, and it's otherwise too close to tell if one is within that margin. Signs are counted likewise. A percentage is null where the mean size is within the margin. Agreement between methods doesn't show that they're right.", "quantities": [{"quantity": "the energy to take up the last ligand from its acid, in eV", "methods_and_checks": ["A model of a step in thermal atomic layer etching. Materials and reagents are varied systematically, so this pair needn't be a known or workable etch. Each value is the energy of its equation's right side less the left, so a large positive one is a very unfavourable step. What isn't in square brackets is a gas. Each gas is the one written molecule, though some would condense or form dimers, as those of Al and Ga do strongly. Plane-wave PAW DFT, with no zero-point terms. Learned potentials proposed the structures, r²SCAN+rVV10 converged them, and any other method is a single point on those. RPBE has no dispersion term, so can put a state that dispersion binds, as it does a large adsorbed molecule, far too high. This sort missed our check against the temperatures at which chlorosilanes and TiCl₄ begin to etch fluoride powders, which tests only an order. Over 17 cases, the energy of an atom's whole removal from one flat face in r²SCAN+rVV10 put 28 of 38 like pairs (74%) in the measured order, where the mark was 75% and chance gives 50%. Those cases rest on seven slabs, and no other ligand or sort of surface was tested. With two or more ligands on the atom, one search alone can miss a far lower form. "], "members": [{"member": "1", "note": "[surface] + CF₃COOH → [Zn with 1 CF₃COO] + HF. With 1 CF₃COO, 1 of the surface's own O has changed site. That state's energy includes this, on which the methods can differ much. With 1 CF₃COO, the Zn atom has moved 4.9 Å from its site, and is already partly removed. The whole face can rebuild to a lower form.", "r²SCAN+rVV10": -0.7, "HSE06-D3(BJ)": -0.5, "rev-vdW-DF2": -0.26, "ωB97M-V": -0.64}, {"member": "2", "note": "[Zn with 1 CF₃COO] + CF₃COOH → [Zn with 2 CF₃COO] + HF. With 1 CF₃COO, 1 of the surface's own O has changed site. That state's energy includes this, on which the methods can differ much. With 1 CF₃COO, the Zn atom has moved 4.9 Å from its site, and is already partly removed. With 2 CF₃COO, 1 of the surface's own O has changed site. That state's energy includes this, on which the methods can differ much. With 2 CF₃COO, the Zn atom has moved 4.3 Å from its site, and is already partly removed. The whole face can rebuild to a lower form.", "r²SCAN+rVV10": -0.65, "HSE06-D3(BJ)": -0.56, "rev-vdW-DF2": -0.58, "RPBE": 0.05, "ωB97M-V": -0.7}]}, {"quantity": "the energy for the atom to leave with its ligands, in eV", "methods_and_checks": ["A model of a step in thermal atomic layer etching. Materials and reagents are varied systematically, so this pair needn't be a known or workable etch. Each value is the energy of its equation's right side less the left, so a large positive one is a very unfavourable step. What isn't in square brackets is a gas. Each gas is the one written molecule, though some would condense or form dimers, as those of Al and Ga do strongly. Plane-wave PAW DFT, with no zero-point terms. Learned potentials proposed the structures, r²SCAN+rVV10 converged them, and any other method is a single point on those. RPBE has no dispersion term, so can put a state that dispersion binds, as it does a large adsorbed molecule, far too high. This sort missed our check against the temperatures at which chlorosilanes and TiCl₄ begin to etch fluoride powders, which tests only an order. Over 17 cases, the energy of an atom's whole removal from one flat face in r²SCAN+rVV10 put 28 of 38 like pairs (74%) in the measured order, where the mark was 75% and chance gives 50%. Those cases rest on seven slabs, and no other ligand or sort of surface was tested. With two or more ligands on the atom, one search alone can miss a far lower form. "], "members": [{"member": "1", "note": "[Zn with 1 CF₃COO] → [vacancy] + ZnF(CF₃COO). With 1 CF₃COO, 1 of the surface's own O has changed site. That state's energy includes this, on which the methods can differ much. With 1 CF₃COO, the Zn atom has moved 4.9 Å from its site, and is already partly removed. Around the vacancy, 1 of the surface's own O has changed site. That state's energy includes this, on which the methods can differ much. The whole face can rebuild to a lower form.", "r²SCAN+rVV10": 3.33, "HSE06-D3(BJ)": 2.96, "rev-vdW-DF2": 2.43, "RPBE": 0.87, "ωB97M-V": 3.18}, {"member": "2", "note": "[Zn with 2 CF₃COO] → [vacancy] + Zn(CF₃COO)₂. With 2 CF₃COO, 1 of the surface's own O has changed site. That state's energy includes this, on which the methods can differ much. With 2 CF₃COO, the Zn atom has moved 4.3 Å from its site, and is already partly removed. Around the vacancy, 1 of the surface's own O has changed site. That state's energy includes this, on which the methods can differ much. The whole face can rebuild to a lower form.", "r²SCAN+rVV10": 3.63, "HSE06-D3(BJ)": 3.18, "rev-vdW-DF2": 2.75, "RPBE": 0.66, "ωB97M-V": 3.54}], "agreement": {"margin": 0.03, "all methods but RPBE": {"on_each_member's_sign": {"agree": 2, "disagree": 0}, "on_each_pair's_order": {"agree": 1, "disagree": 0}}, "all methods": {"on_each_member's_sign": {"agree": 2, "disagree": 0}, "on_each_pair's_order": {"agree": 0, "disagree": 1}}, "HSE06-D3(BJ) against r²SCAN+rVV10": {"on_each_member's_sign": {"agree": 2, "disagree": 0}, "on_each_pair's_order": {"agree": 1, "disagree": 0}, "mean_difference": -0.41, "mean_absolute_difference_as_percent_of_the_mean_size": 11.8, "mean_absolute_difference_in_changes_between_members_as_percent_of_their_mean_size": 26.7}, "rev-vdW-DF2 against r²SCAN+rVV10": {"on_each_member's_sign": {"agree": 2, "disagree": 0}, "on_each_pair's_order": {"agree": 1, "disagree": 0}, "mean_difference": -0.89, "mean_absolute_difference_as_percent_of_the_mean_size": 25.6, "mean_absolute_difference_in_changes_between_members_as_percent_of_their_mean_size": 6.7}, "ωB97M-V against r²SCAN+rVV10": {"on_each_member's_sign": {"agree": 2, "disagree": 0}, "on_each_pair's_order": {"agree": 1, "disagree": 0}, "mean_difference": -0.12, "mean_absolute_difference_as_percent_of_the_mean_size": 3.4, "mean_absolute_difference_in_changes_between_members_as_percent_of_their_mean_size": 20.0}, "RPBE against r²SCAN+rVV10": {"on_each_member's_sign": {"agree": 2, "disagree": 0}, "on_each_pair's_order": {"agree": 0, "disagree": 1}, "mean_difference": -2.71, "mean_absolute_difference_as_percent_of_the_mean_size": 78.0, "mean_absolute_difference_in_changes_between_members_as_percent_of_their_mean_size": 170.0}}}, {"quantity": "the energy of the whole removal from this site, in eV", "methods_and_checks": ["A model of a step in thermal atomic layer etching. Materials and reagents are varied systematically, so this pair needn't be a known or workable etch. Each value is the energy of its equation's right side less the left, so a large positive one is a very unfavourable step. What isn't in square brackets is a gas. Each gas is the one written molecule, though some would condense or form dimers, as those of Al and Ga do strongly. Plane-wave PAW DFT, with no zero-point terms. Learned potentials proposed the structures, r²SCAN+rVV10 converged them, and any other method is a single point on those. RPBE has no dispersion term, so can put a state that dispersion binds, as it does a large adsorbed molecule, far too high. This sort missed our check against the temperatures at which chlorosilanes and TiCl₄ begin to etch fluoride powders, which tests only an order. Over 17 cases, the energy of an atom's whole removal from one flat face in r²SCAN+rVV10 put 28 of 38 like pairs (74%) in the measured order, where the mark was 75% and chance gives 50%. Those cases rest on seven slabs, and no other ligand or sort of surface was tested. With two or more ligands on the atom, one search alone can miss a far lower form. "], "members": [{"member": "1", "note": "[surface] + CF₃COOH → [vacancy] + ZnF(CF₃COO) + HF. Around the vacancy, 1 of the surface's own O has changed site. That state's energy includes this, on which the methods can differ much. The whole face can rebuild to a lower form.", "r²SCAN+rVV10": 2.63, "HSE06-D3(BJ)": 2.46, "rev-vdW-DF2": 2.17, "RPBE": 1.42, "ωB97M-V": 2.54}, {"member": "2", "note": "[surface] + 2 CF₃COOH → [vacancy] + Zn(CF₃COO)₂ + 2 HF. Around the vacancy, 1 of the surface's own O has changed site. That state's energy includes this, on which the methods can differ much. The whole face can rebuild to a lower form.", "r²SCAN+rVV10": 2.28, "HSE06-D3(BJ)": 2.11, "rev-vdW-DF2": 1.91, "RPBE": 1.26, "ωB97M-V": 2.2}], "agreement": {"margin": 0.03, "all methods but RPBE": {"on_each_member's_sign": {"agree": 2, "disagree": 0}, "on_each_pair's_order": {"agree": 1, "disagree": 0}}, "all methods": {"on_each_member's_sign": {"agree": 2, "disagree": 0}, "on_each_pair's_order": {"agree": 1, "disagree": 0}}, "HSE06-D3(BJ) against r²SCAN+rVV10": {"on_each_member's_sign": {"agree": 2, "disagree": 0}, "on_each_pair's_order": {"agree": 1, "disagree": 0}, "mean_difference": -0.17, "mean_absolute_difference_as_percent_of_the_mean_size": 6.9, "mean_absolute_difference_in_changes_between_members_as_percent_of_their_mean_size": 0.0}, "rev-vdW-DF2 against r²SCAN+rVV10": {"on_each_member's_sign": {"agree": 2, "disagree": 0}, "on_each_pair's_order": {"agree": 1, "disagree": 0}, "mean_difference": -0.415, "mean_absolute_difference_as_percent_of_the_mean_size": 16.9, "mean_absolute_difference_in_changes_between_members_as_percent_of_their_mean_size": 25.7}, "ωB97M-V against r²SCAN+rVV10": {"on_each_member's_sign": {"agree": 2, "disagree": 0}, "on_each_pair's_order": {"agree": 1, "disagree": 0}, "mean_difference": -0.085, "mean_absolute_difference_as_percent_of_the_mean_size": 3.5, "mean_absolute_difference_in_changes_between_members_as_percent_of_their_mean_size": 2.9}, "RPBE against r²SCAN+rVV10": {"on_each_member's_sign": {"agree": 2, "disagree": 0}, "on_each_pair's_order": {"agree": 1, "disagree": 0}, "mean_difference": -1.11, "mean_absolute_difference_as_percent_of_the_mean_size": 45.4, "mean_absolute_difference_in_changes_between_members_as_percent_of_their_mean_size": 54.3}}}]}